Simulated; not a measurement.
{"material": "Zn0.67Mg0.33O with Be on 8.33% of the cation sites, stress-free", "series": ["Zn0.67Mg0.33O with n Be on cation sites, in a cell of 48 formula units, stress-free: the number n changes", "Zn0.67Mg0.33O with 4 X on cation sites, in a cell of 48 formula units, stress-free: the element X changes"], "method": "Plane-wave PAW DFT in our DFT code, with static nuclei, in a neutral periodic cell of 48 formula units, Zn28Mg16Be4O48. Structures were searched with the learned potential PET-MAD, which also proposed the steps, and relaxed on r²SCAN+rVV10's forces at the k-point (¼, ¼, ¼). Values in r²SCAN, PBEsol and LDA are each relaxed again in that functional, on its own lattice, and HSE06's are single points on the r²SCAN+rVV10 structures. Energies, gaps and charges are taken on four k-points that include Γ, after a search for lower electronic states, which also tries spin in the main method, and in the others if the gap is narrow. A gap is between the last filled and the first empty level there, a defect's included. The smooth cutoff is centred at 570 eV, or 510 eV in HSE06. The cell's size and c/a are free, and it keeps its hexagonal or cubic shape. The cations are in one fixed quasi-random arrangement. Coordinations are Hoppe's effective ones, with their weighted bond lengths. The layered structure is the wurtzite's own cell, relaxed with each column's mean buckling held at zero, so it needn't be a minimum. Rock salt and zinc blende have a quasi-random arrangement of their own. Two cells' levels are lined up by the mean electrostatic potential at their O atoms. There is no vibrational, surface or interface energy.", "known_errors": ["The checks against measurements give mean differences, for r²SCAN+rVV10 unless another method is named. Our marks were set beforehand. A value's is in brackets, and changes between compositions or stresses have to be within 50% of their size, with 80% going the right way.", "The lattice constant a, against AlScN and GaScN films: 0.8% off on 13 values (mark 1%); the changes are 31% off; 9 of 9 go the right way. This met our marks.", "The ratio c/a, against AlScN, AlBN, GaScN and ZnMgO films: 0.9% off on 20 values (mark 1.5%); the changes are 33% off; 12 of 12 go the right way. This met our marks.", "The HSE06 gap, against AlScN, AlBN, AlYN and ZnMgO films: 12% off on 13 values (mark 10%); the changes are 39% off; 7 of 8 go the right way. This missed our marks.", "The dopant's share past which rock salt is lower than wurtzite, against where it first appears in films: 33% off on 4 values (mark 25%). This missed our marks. It's 49% against 35 to 40% in AlScN, 37% against 58% in ZnMgO, and 19% against 30% in AlCrN.", "Other dopants weren't checked, nor the effects of vacancies or strain.", "VASP's r²SCAN+rVV10 differs by 1% on 7 energies (of 339 meV per formula unit on average).", "In undoped crystals, on 33 energies (of 350 meV per formula unit on average), the differences from the RPA are 3% for r²SCAN+rVV10, 5% for r²SCAN, 9% for PBEsol, 6% for LDA and 4% for HSE06.", "A doped cell's stress-free phases are searched twice, the second time harder. So a lower form may remain.", "Another quasi-random arrangement of the dopants changed 36 energies between phases by 5% on average, and 27 meV per formula unit at most."], "energy_over_the_wurtzite_phase_meV_per_formula_unit": {"layered hexagonal (held flat)": {"r²SCAN+rVV10": 73.7, "r²SCAN": 82.2, "PBEsol": 82.1, "LDA": 80.2, "HSE06": 92.5, "methods_agree_on_the_sign": "yes"}, "rock salt": {"r²SCAN+rVV10": 73.1, "r²SCAN": 113.3, "PBEsol": 119.7, "LDA": 103.8, "HSE06": 153.8, "methods_agree_on_the_sign": "yes"}, "zinc blende": {"r²SCAN+rVV10": 21.7, "r²SCAN": 22.3, "PBEsol": 18.3, "LDA": 17.3, "HSE06": 26.7, "methods_agree_on_the_sign": "yes"}}, "lowest_of_these": {"r²SCAN+rVV10": "wurtzite", "r²SCAN": "wurtzite", "PBEsol": "wurtzite", "LDA": "wurtzite", "HSE06": "wurtzite"}, "changes": {"from": "ZnO with Mg on 33.3% of the cation sites, stress-free", "the layered hexagonal (held flat) phase's energy over the wurtzite phase's, in meV per formula unit": {"r²SCAN+rVV10": 31.5, "r²SCAN": 28.5, "PBEsol": 26.8, "LDA": 30.3, "HSE06": 25.1, "methods_agree_on_the_sign": "yes"}, "the rock salt phase's energy over the wurtzite phase's, in meV per formula unit": {"r²SCAN+rVV10": 57.6, "r²SCAN": 48.3, "PBEsol": 46.8, "LDA": 53.0, "HSE06": 37.2, "methods_agree_on_the_sign": "yes"}, "the zinc blende phase's energy over the wurtzite phase's, in meV per formula unit": {"r²SCAN+rVV10": -6.7, "r²SCAN": -6.5, "PBEsol": -6.3, "LDA": -6.5, "HSE06": -6.9, "methods_agree_on_the_sign": "yes"}, "the wurtzite phase's gap, in eV": {"r²SCAN+rVV10": 0.19, "r²SCAN": 0.19, "PBEsol": 0.19, "LDA": 0.2, "HSE06": 0.19, "methods_agree_on_the_sign": "yes"}, "the wurtzite phase's last filled and first empty levels, in eV": {"HSE06": [-0.01, 0.18]}}, "phases": {"wurtzite": {"search": "PET-MAD relaxed 51 starts, of which 51 kept this phase, and r²SCAN+rVV10 refined 2.", "r²SCAN+rVV10": {"a_A": 3.195, "c_A": 5.081, "c_over_a": 1.59, "mean_u": 0.3834, "least_and_most_buckling_of_a_column_A": [0.53, 0.74], "volume_per_cation_site_A3": 22.46, "by_element": {"Zn": {"coordination": 4.0, "bond_A": 1.967, "bader_charge_e": 1.27}, "Mg": {"coordination": 4.0, "bond_A": 1.959, "bader_charge_e": 1.73}, "Be": {"coordination": 3.9, "bond_A": 1.706, "bader_charge_e": 1.77}, "O": {"coordination": 3.8, "bond_A": 1.926, "bader_charge_e": -1.47}}}, "r²SCAN": {"a_A": 3.203, "c_A": 5.097}, "PBEsol": {"a_A": 3.201, "c_A": 5.102}, "LDA": {"a_A": 3.162, "c_A": 5.043}, "gap_eV": {"r²SCAN+rVV10": 2.22, "r²SCAN": 2.26, "PBEsol": 1.67, "LDA": 1.79, "HSE06": 3.53}}, "layered hexagonal (held flat)": {"r²SCAN+rVV10": {"a_A": 3.37, "c_A": 4.388, "c_over_a": 1.302, "mean_u": 0.5, "least_and_most_buckling_of_a_column_A": [0.0, 0.0], "volume_per_cation_site_A3": 21.57, "by_element": {"Zn": {"coordination": 4.4, "bond_A": 2.016, "bader_charge_e": 1.3}, "Mg": {"coordination": 4.7, "bond_A": 2.02, "bader_charge_e": 1.74}, "Be": {"coordination": 3.0, "bond_A": 1.656, "bader_charge_e": 1.77}, "O": {"coordination": 4.0, "bond_A": 1.958, "bader_charge_e": -1.49}}}, "r²SCAN": {"a_A": 3.375, "c_A": 4.412}, "PBEsol": {"a_A": 3.375, "c_A": 4.414}, "LDA": {"a_A": 3.339, "c_A": 4.343}, "gap_eV": {"r²SCAN+rVV10": 2.18, "r²SCAN": 2.21, "PBEsol": 1.65, "LDA": 1.77, "HSE06": 3.42}, "last_filled_and_first_empty_levels'_shifts_from_the_wurtzite_phase_eV": {"HSE06": [0.19, 0.09]}}, "rock salt": {"search": "PET-MAD relaxed 59 starts, of which 59 kept this phase, and r²SCAN+rVV10 refined 4.", "r²SCAN+rVV10": {"a_A": 4.221, "volume_per_cation_site_A3": 18.8, "by_element": {"Zn": {"coordination": 5.8, "bond_A": 2.117, "bader_charge_e": 1.32}, "Mg": {"coordination": 5.9, "bond_A": 2.095, "bader_charge_e": 1.75}, "Be": {"coordination": 3.0, "bond_A": 1.612, "bader_charge_e": 1.76}, "O": {"coordination": 4.7, "bond_A": 1.997, "bader_charge_e": -1.5}}}, "r²SCAN": {"a_A": 4.234}, "PBEsol": {"a_A": 4.233}, "LDA": {"a_A": 4.18}, "gap_eV": {"r²SCAN+rVV10": 2.42, "r²SCAN": 2.42, "PBEsol": 1.7, "LDA": 1.93, "HSE06": 3.61}, "last_filled_and_first_empty_levels'_shifts_from_the_wurtzite_phase_eV": {"HSE06": [0.5, 0.57]}}, "zinc blende": {"search": "PET-MAD relaxed 51 starts, of which 51 kept this phase, and r²SCAN+rVV10 refined 2.", "r²SCAN+rVV10": {"a_A": 4.477, "volume_per_cation_site_A3": 22.43, "by_element": {"Zn": {"coordination": 4.0, "bond_A": 1.967, "bader_charge_e": 1.26}, "Mg": {"coordination": 4.0, "bond_A": 1.957, "bader_charge_e": 1.73}, "Be": {"coordination": 4.0, "bond_A": 1.699, "bader_charge_e": 1.76}, "O": {"coordination": 3.8, "bond_A": 1.924, "bader_charge_e": -1.46}}}, "r²SCAN": {"a_A": 4.488}, "PBEsol": {"a_A": 4.488}, "LDA": {"a_A": 4.434}, "gap_eV": {"r²SCAN+rVV10": 2.19, "r²SCAN": 2.23, "PBEsol": 1.63, "LDA": 1.76, "HSE06": 3.47}, "last_filled_and_first_empty_levels'_shifts_from_the_wurtzite_phase_eV": {"HSE06": [-0.04, -0.1]}}}, "r²SCAN+rVV10_structure_of_the_wurtzite_phase": {"cell_A": [[9.585, 0.0, 0.0], [0.0, 11.068, 0.0], [0.0, 0.0, 10.162]], "fractional_positions": {"Zn": "0.9972 0.0027 0.9966; 0.1693 0.2539 0.9965; 0.9992 0.1692 0.2508; 0.9995 0.0025 0.5011; 0.1647 0.2576 0.5067; 0.9993 0.1823 0.7496; 0.1618 0.9114 0.2497; 0.9970 0.4984 0.5110; 0.9998 0.6565 0.7462; 0.1628 0.9143 0.7509; 0.3303 0.1687 0.2525; 0.5062 0.4196 0.2465; 0.5017 0.2513 0.5002; 0.3381 0.4981 0.9947; 0.5021 0.7437 0.9981; 0.5015 0.9156 0.2515; 0.5011 0.7452 0.5008; 0.4995 0.9125 0.7497; 0.8287 0.2609 0.9940; 0.6728 0.1657 0.2505; 0.6686 0.9983 0.5017; 0.8326 0.2581 0.5086; 0.6701 0.1727 0.7507; 0.8383 0.9069 0.2491; 0.6725 0.4986 0.5060; 0.8352 0.7426 0.4915; 0.6732 0.6588 0.7575; 0.8369 0.9143 0.7496", "Mg": "0.1615 0.4248 0.2480; 0.9962 0.5001 0.9871; 0.1601 0.7488 0.0074; 0.1585 0.7468 0.4892; 0.3337 0.0014 0.9992; 0.5046 0.2576 0.0018; 0.3316 0.9993 0.5012; 0.3309 0.1723 0.7497; 0.5054 0.4215 0.7520; 0.3301 0.6656 0.2502; 0.3292 0.4970 0.5065; 0.3241 0.6626 0.7510; 0.6691 0.9989 0.9983; 0.8362 0.4251 0.2415; 0.8363 0.7418 0.0028; 0.6710 0.6613 0.2399", "Be": "0.1662 0.4149 0.7565; 0.9988 0.6616 0.2488; 0.8309 0.4190 0.7594; 0.6657 0.4994 0.9969", "O": "0.9989 0.0019 0.1911; 0.1651 0.2567 0.1901; 0.9984 0.1714 0.4463; 0.1635 0.4208 0.4388; 0.9995 0.0107 0.6955; 0.1685 0.2736 0.7017; 0.9975 0.1720 0.9425; 0.1672 0.4189 0.9209; 0.0005 0.5191 0.1849; 0.1468 0.7373 0.2024; 0.9978 0.6583 0.4178; 0.1652 0.9163 0.4427; 0.9980 0.4797 0.7089; 0.1615 0.7480 0.6828; 0.0012 0.6669 0.9359; 0.1663 0.9154 0.9450; 0.3309 0.9985 0.1931; 0.5016 0.2490 0.1942; 0.3302 0.1681 0.4476; 0.5007 0.4205 0.4435; 0.3315 0.0022 0.6944; 0.4999 0.2546 0.6945; 0.3387 0.1701 0.9421; 0.5215 0.4281 0.9450; 0.3339 0.4991 0.1887; 0.5002 0.7472 0.1928; 0.3306 0.6632 0.4437; 0.4993 0.9149 0.4458; 0.3140 0.4895 0.7019; 0.5009 0.7393 0.6968; 0.3277 0.6685 0.9434; 0.5011 0.9135 0.9436; 0.6714 0.9964 0.1916; 0.8354 0.2566 0.1879; 0.6707 0.1673 0.4450; 0.8349 0.4190 0.4326; 0.6682 0.0021 0.6958; 0.8315 0.2767 0.7040; 0.6661 0.1664 0.9439; 0.8148 0.4294 0.9271; 0.6698 0.4975 0.1627; 0.8538 0.7353 0.1969; 0.6654 0.6617 0.4331; 0.8351 0.9136 0.4427; 0.6907 0.4898 0.6978; 0.8341 0.7463 0.6866; 0.6697 0.6464 0.9528; 0.8325 0.9091 0.9435"}}, "run_times": ["one phase's search with PET-MAD, and its r²SCAN+rVV10 relaxations in our DFT code, 6 runs (96 atoms): 125 to 436 s each on 8 vCPUs (AMD EPYC, Intel Xeon).", "one route's r²SCAN+rVV10 relaxations and elastic bands in our DFT code, with starts and steps from PET-MAD (96 atoms): 793 s on 8 vCPUs (Intel Xeon).", "r²SCAN+rVV10 single points in our DFT code, with a search for lower electronic states and Bader charges (96 atoms): 952 s on 8 vCPUs (Intel Xeon).", "the phases, bands and saddle relaxed again in r²SCAN, in our DFT code, with steps from PET-MAD (96 atoms): 262 s on 8 vCPUs (AMD EPYC).", "r²SCAN single points in our DFT code, with a search for lower electronic states (96 atoms): 109 s on 8 vCPUs (AMD EPYC).", "the phases, bands and saddle relaxed again in PBEsol, in our DFT code, with steps from PET-MAD (96 atoms): 441 s on 8 vCPUs (Intel Xeon).", "PBEsol single points in our DFT code, with a search for lower electronic states (96 atoms): 164 s on 8 vCPUs (Intel Xeon).", "the phases, bands and saddle relaxed again in LDA, in our DFT code, with steps from PET-MAD (96 atoms): 508 s on 8 vCPUs (Intel Xeon).", "LDA single points in our DFT code, with a search for lower electronic states (96 atoms): 114 s on 8 vCPUs (Intel Xeon).", "HSE06 single points in our DFT code, with a search for lower electronic states (96 atoms): 44 s on one H100."]}